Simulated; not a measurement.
{"formula": "BaMg2Sn2", "space_group": "P4/nmm", "property": "plasma frequency and Fermi velocity", "method": {"name": "r²SCAN", "program": "The DFT code and BoltzTraP2 26.3.1", "known_error": "In our tests on 28 metals, its plasma frequencies missed the measured ones by 13% in the median and were mostly too high, most of all in the magnets Fe and FeSn, at 1.7 and 2.6 times the measured."}, "notes": ["BoltzTraP2 interpolated the bands from 275 irreducible k-points. The sums over the Fermi surface are at 300 K, without spin–orbit coupling. The plasma frequency is Drude's, unscreened. All electrons are taken to have one mean free path λ, which isn't calculated. Correlations that make electrons heavier are left out."], "values": {"plasma_frequency_eV": 3.11, "rms_fermi_velocity_1e5_m_per_s": 8.3, "resistivity_times_mean_free_path_1e-16_ohm_m2": 50.4, "lowest_plasma_frequency_eV": 0.67, "highest_plasma_frequency_eV": 3.78, "resistivity_times_mean_free_path_along_best_axis_1e-16_ohm_m2": 34.7, "resistivity_times_mean_free_path_along_worst_axis_1e-16_ohm_m2": 533}, "structure": {"origin_choice": 2, "cell": {"a": 4.918, "c": 24.321}, "sites": [["Ba", "2c", 0.25, 0.25, 0.1287], ["Ba", "2c", 0.25, 0.25, 0.6205], ["Mg", "2a", 0.75, 0.25, 0], ["Mg", "2c", 0.25, 0.25, 0.4342], ["Mg", "4f", 0.75, 0.25, 0.2519], ["Sn", "2b", 0.75, 0.25, 0.5], ["Sn", "2c", 0.25, 0.25, 0.3179], ["Sn", "2c", 0.25, 0.25, 0.8151], ["Sn", "2c", 0.25, 0.25, 0.9341]], "relaxed_in": "r²SCAN", "starting_structure": "a calculated one from the Materials Project"}, "ground_state": {"method": "r²SCAN", "program": "dft", "energy_above_hull_meV_per_atom": 0, "magnetic_order": "none"}, "notes_on_the_results": {"notes": ["The plasma frequency is 3.78 eV in the ab plane and 0.67 along c, with a root mean square of 3.11. On their own k-mesh, these sums have 0.16 states per eV and atom at the Fermi level.", "The resistivity times λ is 34.7 × 10⁻¹⁶ Ω m² in the ab plane and 533 along c, with a harmonic mean of 50.4."]}, "run_times": {"this_property": ["r²SCAN single point with band energies, 7 runs (20 atoms, 72 k-points): from 17 s (bands at 56 k-points) to 77 s (bands at 320 k-points) on 16 vCPUs, summing to 5.5 min.", "BoltzTraP2, band interpolation and Boltzmann transport, 4 runs (20 atoms): from 3 s (9 bands, 25 irreducible k-points) to 6 s (10 bands, 275 irreducible k-points) on 4 vCPUs (AMD EPYC), summing to 19 s.", "Together these used 89 vCPU-minutes."]}}